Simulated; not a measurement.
{"formula": "CaBi2Ta2O9", "space_group": "Cmc2_1", "property": "refractive index and optical absorption", "method": {"name": "r²SCAN by independent particles, moved to HSE06's gap, without excitons, local fields, phonons or spin–orbit coupling", "program": "dft", "known_error": "In our tests on 54 crystals with direct gaps over 1.2 eV, it missed the refractive index measured below the gap by 3% on average, while Abbe numbers were about a quarter too high, and absorption near the edge was often only half the measured."}, "notes": ["If p, d or f levels of Bi form a band edge, spin–orbit coupling mixes them, which can brighten a weak or forbidden transition, though not one that parity forbids, and can shrink the spread between polarisations.", "The onsets share the error of HSE06's gap. In our tests on 35 oxides of early transition metals to which it gave over 4 eV, HSE06's gap was always wider than the measured one, mostly an edge of absorption, by 1.0 eV on average.", "Coordinates of k are in the reciprocal axes of the conventional cell.", "The remaining notes are on the crystal's structure and ground state.", "With spin–orbit coupling a gap in r²SCAN is usually too narrow, so it needn't be nearer the real one than the gap without."], "caution": "Some of these results are doubtful; see the notes after them.", "structure": {"cell": {"a": 25.101, "b": 5.435, "c": 5.491}, "sites": [["Ca", "4a", 0, 0.2447, 0], ["Bi", "8b", 0.1989, 0.2213, 0.0418], ["Ta", "8b", 0.0815, 0.2525, 0.4659], ["O", "4a", 0, 0.3274, 0.4297], ["O", "8b", 0.0615, 0.0371, 0.7342], ["O", "8b", 0.0858, 0.4483, 0.1515], ["O", "8b", 0.1543, 0.1722, 0.4522], ["O", "8b", 0.251, 0.484, 0.2635]], "relaxed_in": "r²SCAN", "starting_structure": "a measured one from the Crystallography Open Database"}, "values": {"refractive_index_at_long_wavelengths": 2.21, "electronic_permittivity": 4.89, "refractive_index_at_589_nm": 2.27, "refractive_index_at_589_nm_by_polarisation": {"along a": 2.28, "along b": 2.28, "along c": 2.27}, "birefringence_at_long_wavelengths": 0.015, "birefringence_at_589_nm": 0.017, "abbe_number": 27, "onset_of_direct_absorption_at_1_per_μm_eV": 4.75, "onset_above_band_gap_eV": 0.48, "onset_of_direct_absorption_at_10_per_μm_eV": 5.21, "direct_absorption_at_589_nm_per_μm": 0, "efficiency_of_an_ideal_solar_cell_0.5_μm_thick_by_direct_absorption_percent": 0.0}, "ground_state": {"method": "r²SCAN", "program": "dft", "energy_above_hull_meV_per_atom": 0, "magnetic_order": "none"}, "notes_on_the_results": {"notes": ["Every transition is moved up by 0.83 eV, which makes the least direct gap 4.29 eV, as in HSE06. That is also its band gap, to within 0.02 eV.", "The transition across r²SCAN's least direct gap, at the zone-boundary point k = (1, 0, 0), is forbidden or nearly so: its Kane energy 2|p|²/m is under 0.01 eV. The first transition at that point whose mean Kane energy is 1 eV or more lies 0.48 eV higher.", "Direct absorption that is under 1 per μm, but can still matter in a thick piece, begins at the least direct gap of 4.29 eV.", "Some polarisation reaches 1 per μm at 4.73 eV, and at 4.90 eV all of them do, a spread of 0.17 eV. By axis, it is first reached at 4.73 eV along a, 4.90 eV along b and 4.88 eV along c.", "Up to 11 eV, the mean ε₂, smoothed, has a peak of 8.6 at 6.6 eV.", "Spin–orbit coupling, which is left out, narrows the least direct gap by 0.22 eV, and may move the onsets by as much.", "The remaining notes are on the crystal's structure and ground state.", "Learned potentials relaxed some other structures of this formula and put them higher, and DFT didn't calculate them, so one may still be lower.", "Without spin–orbit coupling, a wide gap in r²SCAN of an oxide of Bi is typically within about 10% of the measured edge of absorption."]}, "run_times": {"this_property": ["HSE06 single point with band energies (28 atoms, 20 k-points, bands at 2 k-points): 69 s on 16 vCPUs (AMD EPYC).", "r²SCAN single point with independent-particle optics, 2 runs (28 atoms, 48 k-points): 42 s (1 k-point for the optics, 74 empty bands) and 15 min (112 empty bands) on 4 vCPUs (AMD EPYC).", "Together these used 81 vCPU-minutes."]}}